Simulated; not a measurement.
{"material": "amorphous Si₅₄B₄₆ oxide", "family": "silicate glasses and oxynitrides", "design": {"base": "B", "second": "Si", "second_percent": 54, "third": null, "third_percent": 0, "fourth": null, "fourth_percent": 0, "nitrogen": 0}, "nominal_atomic_percent": {"B": 16.61, "O": 63.9, "Si": 19.49}, "method": "One cell of this glass, which learned potentials quenched from the melt and DFT then relaxed. One cell's values scatter about the glass's. Springs kept the hot anions from pairing. So fast a quench leaves more disorder than a real glass has, and the composition may really crystallise or unmix. VASP then calculated the cells in r²SCAN+rVV10 at one k-point, without spin. A cell counts as relaxed if no force is over 0.15 eV/Å. A learned potential proposes how the ions follow a strain or a field, and directions in which it slides are pinned. That can leave one cell's modulus a fifth too high. The moduli are Voigt's averages, an upper bound. Neighbours are counted within 1.32 times the cation's usual distance to its three nearest anions, and their means are over the cations. The mean bond length averages each kind of bond's median. The formation energy is from the elements' crystals and molecules, whose runs had their own cutoff and k-meshes, with no correction. The electrons' responses are plain r²SCAN's. The spectrum is of independent electrons on a finer mesh, with the empty bands raised by HSE06's shift. Tauc's line is fitted where α is 30,000 to 200,000 per cm, and no gap is given where it ends well below the cells' lowest transitions. The index is at 633 nm, from ε∞ in a finite field, with that spectrum's dispersion.", "check_against_measurements": {"summary": "Against measurements on dense films and bulk glasses of oxides and oxynitrides, this method's mean error, and its root-mean-square error in a change, were: density 1% low and 5% (45 cases); Young's modulus 18% low and 21% (29 cases); index 1% high and 3% (34 cases); dielectric constant κ 3% low and 37% (76 cases); Tauc gap 13% low and 23% (31 cases, and 1 with no value). Over amorphous materials of all sorts, they were 1% high and 2% for 50 bond lengths, and 1% high and 13% for 53 coordination numbers. No formation energy or thermal conductivity was compared.", "properties": {"density": {"bar": "met", "least_change_taken_as_resolved": "12%"}, "Young's modulus": {"bar": "missed, with an error in a change of 21% (23% among films), against a bar of 11% and 64% for predicting no change", "least_change_taken_as_resolved": "26%"}, "refractive index": {"bar": "missed, with an error in a change of 4.1% among films, against a bar of 3.5% and 19% for predicting no change", "least_change_taken_as_resolved": "7%"}, "dielectric constant κ": {"bar": "missed, with an error in a change of 37% (45% among films), against a bar of 15% and 90% for predicting no change", "least_change_taken_as_resolved": "57%"}, "Tauc gap": {"bar": "missed, with an error in a change of 23%, against a bar of 9% and 39% for predicting no change", "least_change_taken_as_resolved": "26%"}, "mean bond length": {"bar": "missed, with an error in a change of 2.7% among films, against a bar of 2% and 22% for predicting no change", "least_change_taken_as_resolved": "4%"}, "mean coordination number": {"bar": "missed, with an error in a change of 13% (15% among films), against a bar of 10% and 69% for predicting no change", "least_change_taken_as_resolved": "17%"}}}, "atoms_in_the_cell": {"B": 16, "O": 62, "Si": 19}, "density_g_per_cm3": 2.024, "youngs_modulus_gpa": 49.014, "mean_coordination": 3.543, "mean_bond_length_angstrom": 1.522, "formation_energy_ev_per_atom": -2.775, "static_dielectric_constant": 3.543, "refractive_index": 1.451, "tauc_gap_ev": 8.222, "bulk_modulus_gpa": 31.876, "shear_modulus_gpa": 19.704, "electronic_dielectric_constant": 2.086, "hse06_gap_between_levels_at_gamma_ev": 7.319, "failures": [], "structure_from_the_learned_potential": {"cubic_cell_side_angstrom": 11.127, "positions_angstrom": {"B": [[3.21, 4.634, 4.136], [7.429, 9.74, 2.673], [1.601, 3.742, 10.821], [6.926, 6.641, 6.876], [0.151, 2.08, 0.029], [5.364, 4.203, 3.168], [6.115, 4.108, 7.384], [2.44, 0.973, 3.364], [6.259, 0.142, 5.76], [2.833, 0.569, 6.819], [2.476, 4.781, 1.818], [10.908, 8.08, 8.13], [9.459, 9.324, 10.909], [0.11, 8.337, 4.333], [1.622, 10.35, 5.115], [5.479, 10.93, 1.79]], "O": [[0.33, 8.229, 2.995], [4.258, 10.865, 1.217], [9.725, 6.868, 1.492], [9.486, 10.267, 9.926], [3.492, 8.357, 1.086], [7.088, 6.572, 1.332], [5.372, 0.542, 4.811], [5.318, 9.647, 8.802], [7.842, 9.427, 8.111], [5.782, 3.065, 3.82], [10.451, 9.281, 7.716], [7.92, 10.758, 3.434], [0.766, 7.993, 9.063], [1.222, 2.479, 10.416], [3.523, 0.176, 7.925], [11.108, 0.786, 0.39], [3.046, 7.048, 10.053], [3.122, 1.752, 6.212], [6.91, 4.848, 10.549], [8.146, 8.592, 2.625], [3.067, 10.058, 10.19], [1.614, 4.77, 9.949], [5.859, 1.015, 2.275], [9.496, 1.117, 4.786], [10.368, 6.958, 7.594], [1.454, 1.352, 2.503], [2.815, 3.641, 7.944], [5.735, 4.444, 1.88], [6.587, 3.365, 8.439], [8.033, 7.13, 6.215], [1.701, 10.182, 1.344], [7.249, 0.996, 6.148], [1.847, 10.865, 6.358], [10.549, 9.142, 0.601], [2.038, 6.119, 7.777], [1.136, 7.129, 0.766], [8.836, 1.697, 2.126], [6.068, 7.573, 7.391], [6.049, 10.03, 6.293], [2.865, 4.197, 5.374], [3.562, 1.743, 3.405], [3.267, 5.767, 1.3], [9.385, 0.394, 7.496], [5.099, 3.582, 6.649], [2.278, 10.907, 4.044], [8.062, 2.554, 10.64], [6.704, 5.3, 7.03], [8.3, 4.184, 1.549], [4.494, 5.026, 3.817], [8.338, 8.546, 11.114], [6.272, 9.825, 1.941], [2.258, 4.641, 3.163], [10.519, 10.906, 2.754], [10.346, 7.484, 4.955], [0.804, 9.25, 5.076], [9.168, 2.767, 6.757], [0.229, 4.05, 7.764], [9.634, 5.117, 6.126], [1.885, 3.871, 1.015], [3.056, 8.626, 7.965], [8.963, 4.368, 8.79], [10.4, 3.041, 0.446]], "Si": [[9.211, 0.597, 3.271], [9.782, 4.103, 7.389], [8.831, 1.291, 6.271], [0.61, 0.176, 1.743], [7.665, 3.765, 9.587], [9.605, 6.726, 6.168], [11.029, 7.84, 1.493], [3.521, 3.287, 6.545], [2.25, 7.431, 8.705], [1.617, 4.643, 8.323], [3.721, 9.908, 8.725], [5.163, 1.595, 3.614], [9.254, 10.158, 8.326], [8.29, 7.615, 1.339], [6.99, 4.995, 1.036], [2.736, 7.054, 0.509], [3.128, 9.868, 0.664], [8.878, 2.804, 0.94], [6.337, 9.165, 7.64]]}}, "structure_relaxed_by_dft": {"cubic_cell_side_angstrom": 11.169, "positions_angstrom": {"B": [[3.214, 4.639, 4.151], [7.464, 9.778, 2.666], [1.589, 3.773, 10.87], [6.957, 6.671, 6.909], [0.162, 2.081, 0.028], [5.385, 4.211, 3.173], [6.135, 4.133, 7.418], [2.447, 0.973, 3.373], [6.294, 0.159, 5.788], [2.845, 0.569, 6.855], [2.459, 4.813, 1.836], [10.951, 8.098, 8.161], [9.501, 9.368, 10.947], [0.099, 8.373, 4.354], [1.619, 10.393, 5.135], [5.494, 10.968, 1.803]], "O": [[0.307, 8.275, 3.01], [4.267, 10.896, 1.24], [9.773, 6.904, 1.481], [9.532, 10.309, 9.957], [3.499, 8.392, 1.1], [7.144, 6.582, 1.321], [5.41, 0.553, 4.833], [5.333, 9.683, 8.83], [7.87, 9.466, 8.163], [5.797, 3.069, 3.83], [10.475, 9.297, 7.759], [7.967, 10.795, 3.423], [0.767, 8.016, 9.1], [1.234, 2.498, 10.468], [3.528, 0.166, 7.963], [11.162, 0.783, 0.386], [3.045, 7.079, 10.107], [3.146, 1.758, 6.258], [6.946, 4.85, 10.588], [8.175, 8.622, 2.615], [3.09, 10.092, 10.238], [1.602, 4.792, 9.98], [5.871, 1.015, 2.292], [9.521, 1.122, 4.793], [10.419, 6.976, 7.612], [1.473, 1.354, 2.491], [2.816, 3.666, 7.969], [5.778, 4.462, 1.889], [6.619, 3.38, 8.468], [8.078, 7.146, 6.252], [1.71, 10.222, 1.343], [7.285, 1.021, 6.167], [1.862, 10.907, 6.376], [10.588, 9.191, 0.611], [2.049, 6.149, 7.82], [1.144, 7.179, 0.786], [8.871, 1.701, 2.123], [6.107, 7.621, 7.412], [6.095, 10.09, 6.332], [2.885, 4.199, 5.395], [3.577, 1.734, 3.434], [3.26, 5.796, 1.316], [9.417, 0.368, 7.493], [5.11, 3.604, 6.691], [2.254, 10.954, 4.054], [8.101, 2.558, 10.671], [6.709, 5.336, 7.074], [8.34, 4.191, 1.539], [4.497, 5.022, 3.809], [8.383, 8.582, 11.153], [6.302, 9.87, 1.939], [2.251, 4.661, 3.185], [10.565, 10.967, 2.756], [10.39, 7.506, 4.979], [0.786, 9.299, 5.094], [9.23, 2.76, 6.796], [0.23, 4.079, 7.792], [9.667, 5.128, 6.158], [1.85, 3.919, 1.025], [3.063, 8.657, 8.015], [8.997, 4.374, 8.817], [10.437, 3.034, 0.44]], "Si": [[9.249, 0.605, 3.274], [9.825, 4.111, 7.418], [8.87, 1.297, 6.286], [0.618, 0.175, 1.741], [7.698, 3.772, 9.618], [9.647, 6.74, 6.189], [11.071, 7.886, 1.502], [3.534, 3.298, 6.577], [2.256, 7.46, 8.754], [1.62, 4.668, 8.354], [3.735, 9.943, 8.766], [5.18, 1.599, 3.632], [9.289, 10.193, 8.355], [8.331, 7.641, 1.333], [7.026, 5.006, 1.035], [2.743, 7.088, 0.523], [3.142, 9.906, 0.671], [8.913, 2.806, 0.933], [6.367, 9.211, 7.674]]}}, "run_times": ["melt and quench on the learned potential PET-MAD-S 1.6, 6 runs (97 atoms): 3,060 to 8,305 s each on 4 vCPUs (AMD EPYC, Intel Xeon).", "r²SCAN+rVV10 relaxation in VASP, 6 runs (97 atoms): 259 to 759 s each on 16 vCPUs (AMD EPYC, Intel Xeon).", "r²SCAN response to a field in VASP, 4 runs (97 atoms): 766 to 1,825 s each on 16 vCPUs (AMD EPYC, Intel Xeon).", "r²SCAN response to a field in VASP (again, by damped steps, as the Born charges had missed their sum rule) (97 atoms): 1,019 s on 16 vCPUs (Intel Xeon).", "r²SCAN+rVV10 force constants in VASP, 4 runs (97 atoms): 427 to 694 s each on 16 vCPUs (AMD EPYC, Intel Xeon).", "r²SCAN+rVV10 elastic constants in VASP, 6 runs (97 atoms): 722 to 1,145 s each on 16 vCPUs (AMD EPYC, Intel Xeon).", "HSE06 levels in VASP, 4 runs (97 atoms): 102 to 140 s each on 16 vCPUs (AMD EPYC).", "r²SCAN optical spectrum in VASP, 4 runs (97 atoms): 299 to 414 s each on 16 vCPUs (AMD EPYC, Intel Xeon)."]}